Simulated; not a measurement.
{"formula": "ZnNpBr6", "space_group": "P-31m", "property": "band gap", "method": {"name": "HSE06, without phonons or spin–orbit coupling", "program": "dft", "known_error": "We have no test on such magnets, and in our tests on four magnetic dioxides of actinides HSE06 missed the measured gap by 0.3 eV on average."}, "notes": ["Whether the gap is direct is judged in the zone of the magnetic cell, which is twice as large as the crystal's primitive cell and folds its bands.", "Spin–orbit coupling, which is left out, splits a partly filled f shell, and may change this gap markedly.", "The remaining notes are on the crystal's structure and ground state.", "A partly filled 5f shell has several states in r²SCAN, and a calculation can end in one that is up to 0.1 eV per atom above the lowest, with another gap and another ranking of the magnetic orders.", "The ground state's moments on neptunium are the spins alone, without the orbital moments that spin–orbit coupling brings. The real moments on neptunium, and their order, may be quite different, or they may vanish.", "r²SCAN puts the filled 5f levels of neptunium too high and the empty ones too low, so the real gap may be much wider than r²SCAN's, as it was by 1.5 to 2 eV in our tests of three dioxides.", "r²SCAN+rVV10 can choose the wrong magnetic order, or give one to a crystal that really has none."], "structure": {"cell": {"a": 6.651, "c": 6.624}, "sites": [["Zn", "1a", 0, 0, 0], ["Np", "1b", 0, 0, 0.5], ["Br", "6k", 0.3201, 0, 0.2342]], "relaxed_in": "r²SCAN+rVV10", "starting_structure": "a calculated one from the Alexandria database"}, "values": {"band_gap_eV": 2.81, "gap_type": "indirect", "least_direct_gap_eV": 2.84, "band_gap_with_spin_orbit_eV": null}, "ground_state": {"method": "r²SCAN+rVV10", "program": "dft", "energy_above_hull_meV_per_atom": 39, "band_gap_eV": 1.49, "band_gap_with_spin_orbit_eV": 1.49, "magnetic_order": "antiferromagnetic"}, "notes_on_the_results": {"notes": ["HSE06 with spin–orbit coupling isn't set up here for magnets. The change that the coupling makes in r²SCAN+rVV10 would leave a gap of 2.81 eV, but what it does to this partly filled shell there needn't hold in HSE06.", "The remaining notes are on the crystal's structure and ground state.", "The crystal's relaxation began in space group C2/m with 8 atoms in the primitive cell, and ended within 0.03 Å of the higher symmetry of space group P-31m."]}, "run_times": {"this_property": ["HSE06 single point with band energies, 2 runs (16 atoms, 24 k-points, bands at 2 k-points, spin-polarised): 4.1 to 5.2 min each on 32 vCPUs (Intel Xeon).", "PBEsol+U single point, 2 runs (16 atoms, 9 k-points, spin-polarised): 16 to 21 s each on 4 vCPUs (Intel Xeon).", "PBEsol+U search for the lowest filling of the orbitals (16 atoms, 9 k-points, spin-polarised, light settings): 3.5 min on 4 vCPUs (Intel Xeon).", "Together these used 5.2 vCPU-hours."]}}